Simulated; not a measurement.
{"formula": "AgCd2AlS4", "space_group": "I-42m", "property": "point defect", "of": {"defect": "Fe on Al's site"}, "method": {"name": "DD-RSH-CAM supercell at one k-point, with the atoms held where r²SCAN left them after a search in PBEsol, and corrected for its size", "program": "VASP 6.6.1, with our DFT code for the band gap and the permittivities, and pydefect 0.10.1 for the correction", "known_error": "Only four levels of V to Ni in semiconductors were checked, which were 0.5 eV from measured ones on average and up to 1.2."}, "notes": ["Charges from +3 to −3 were calculated, in a supercell of 48 atoms whose images lie 10.7 Å apart. There, at one mean-value k-point, away from Γ, VASP relaxed 33 defect structures with PBEsol, and then, with r²SCAN, the best at each charge that the defect held. A relaxation stops, often at its first step in the second functional, once it is predicted to gain under 4 meV more in the first or 8 meV in the second, and that gain is counted. One that runs out of steps may have up to 50 meV left. The size correction (after Kumagai and Oba) uses a static permittivity of 8.3 to 8.6 by axis.", "VASP then ran DD-RSH-CAM on six of the defect's structures and on the perfect cell, with the atoms held. Those are the states that were stable in r²SCAN or might become so, with any other spin that lay lowest in PBEsol but that neither of the two could hold, and the hybrid hasn't tested any other charge. The valence-band top is the perfect cell's highest level, moved by r²SCAN's step from its k-point to the true top, and the gap of 3.1 eV is DD-RSH-CAM's by our DFT code. DD-RSH-CAM's share of exact exchange falls from 100% at short range to 19% at long range, which is the inverse of the crystal's electronic permittivity, and is half way between at 0.4 Å.", "Where Fe has a partly filled d or f shell, its levels are less sure, since its structures and spins come from semilocal functionals, and a hybrid too can misplace such a shell.", "Only the nearest neighbours are listed, so longer bonds may be left out.", "The remaining notes are on the crystal's structure and ground state.", "r²SCAN puts Cu's and Ag's filled d levels too high, so such a compound's gap is typically 0.6 to 1.1 eV too narrow, and can close."], "caution": "Some of these results are doubtful; see the notes after them.", "values": {"host_band_gap_eV": 3.13, "stable_charges": [0, -1], "transition_levels": [{"charges": "0/-1", "above_valence_band_eV": 1.95, "below_conduction_band_eV": 1.18}]}, "structure": {"cell": {"a": 5.818, "c": 10.997}, "sites": [["Ag", "2a", 0, 0, 0], ["Cd", "4d", 0, 0.5, 0.25], ["Al", "2b", 0, 0, 0.5], ["S", "8i", 0.2271, 0.2271, 0.3843]], "relaxed_in": "r²SCAN", "starting_structure": "a calculated one, made by putting other elements into a structure from the Materials Project or the Crystallography Open Database and relaxing it with the learned potential PET-OMat"}, "ground_state": {"method": "r²SCAN", "program": "our DFT code", "energy_above_hull_meV_per_atom": 0, "magnetic_order": "none"}, "notes_on_the_results": {"notes": ["As the Fermi level rises through the gap, the defect's charge goes from 0 to −1. (0/−1) lies 1.95 eV above the valence-band top and 1.18 eV below the conduction-band bottom. No positive state was found to be stable in the gap.", "Counting from the valence-band top, the study from r²SCAN's energies, in HSE06's gap of 2.5 eV, has (0/−1) at 1.97 eV. That puts (0/−1) 0.50 eV below HSE06's conduction-band bottom.", "At a charge of −1, with four unpaired electrons and 98% of the atoms' spin on one Fe, it has 4 S at 2.31 Å, where Al had 4 S at 2.26 Å. At a charge of 0, with five unpaired electrons and 91% of the atoms' spin on one Fe, it has 4 S at 2.28 Å, where Al had 4 S at 2.26 Å.", "In DD-RSH-CAM some of the charge is in a band at a charge of +3, +1 and −3, so those are left out.", "At a charge of −1, DD-RSH-CAM leaves a force of 0.8 eV/Å, net of any in the perfect cell, on an atom, so that state might gain up to some tenths of an eV by relaxing.", "These further numbers aren't settled. A state at a charge of +1 isn't counted, since some of the charge is in a band. If it is counted, then by DD-RSH-CAM's own states, at +3, +1, 0, −1 and −3, (+1/0) lies 0.16 eV above the valence-band top. The energy of so spread a hole depends on the cell. At its one k-point, the perfect crystal's highest filled level lies 0.00 eV below the valence-band top, and the hole gains up to 0.32 eV by exchange with itself."]}, "run_times": {"this_property": ["Our DFT code, r²SCAN DFPT permittivity and Born charges with their ground state (8 atoms, 75 k-points, further k-points of its own for the field's response): 33 s on 4 vCPUs (AMD EPYC).", "Our DFT code, RPA@r²SCAN dielectric matrix at one q-point with its ground state (8 atoms, 4 k-points, 776 empty bands, 150 eV screening cutoff): 13 s on 16 vCPUs (AMD EPYC).", "Our DFT code, DD-RSH-CAM single point (8 atoms, 75 k-points): 41 s on 16 vCPUs (AMD EPYC).", "Our DFT code, DD-RSH-CAM's screened stand-in single point with band energies (8 atoms, 75 k-points, bands at 2 k-points): 58 s on 16 vCPUs (AMD EPYC).", "Our DFT code, r²SCAN single point (8 atoms, 75 k-points): 7 s on 4 vCPUs (AMD EPYC).", "Our DFT code, HSE06 single point with band energies (8 atoms, 75 k-points, bands at 2 k-points): 58 s on 16 vCPUs (AMD EPYC).", "Our DFT code, r²SCAN single point with band energies (8 atoms, 5×5×5 k-mesh, bands at 4 k-points): 8 s on 4 vCPUs (AMD EPYC).", "Our DFT code, r²SCAN DFPT Γ-point phonons, permittivity and Born charges with their ground state (8 atoms, 75 k-points, further k-points of its own for the field's response): 75 s on 4 vCPUs (Intel Xeon 6975P-C).", "pydefect, finite-size charge corrections, 43 runs: 2 to 3 s each on 4 vCPUs, summing to 98 s.", "Its runs, timed or not, include those on the perfect crystal, and the semilocal search for the defect's structures."]}}